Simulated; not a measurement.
{"material": "Pb(001) on BaWO₄(101) (scheelite structure)", "family": "metal films on oxides and halides", "design": {"metal": "Pb(001)", "substrate": "BaWO4(101)"}, "interface": "Pb(001) on BaWO₄(101) (scheelite structure)", "metal_structure": "fcc", "model": "A clean film on a clean face, at 0 K. It is strained to a common cell with at least six of its atoms to a layer, and never to a smaller one or a multiple of that, even where the two lattices match, so it usually meets the face at many different sites. The work of adhesion is the work to part them, or twice the metal's surface energy if that is less. The contact angle follows from it by the Young–Dupré equation.", "method": "r²SCAN+rVV10 with PAW at 450 eV, in the DFT code. The learned potential PET-MAD searched for the face's reconstruction and the film's placing, and DFT relaxed the lowest that it found, with the ceramic's lower half held and the film's outer layers rigid. There is no dipole correction. Each material's crystal and surface energy, and an insulator's band edges, were calculated once beforehand, and aren't among this design's timed runs.", "check_against_measurements": {"summary": "The work of adhesion was compared with published wetting, mostly read at second hand (Harding 1970, Ogino 1973, Li 1992, Gladkikh 2015, and others). Nearly all is of liquid drops, whose works were divided by 0.78, the median ratio of the liquids' measured tensions to the calculated surface energies. On 46 pairs, changes were 0.73 J/m² off, against 0.84 for predicting none, but changes of substrate alone were no better than predicting none, and Fe, Co and Ni on silica came out about 1 J/m² too low. So the least change is supported only for a change of metal. A single contact angle, fitted to all pairs, does better, at 0.60. Pairs that reacted in the laboratory were left out, though some are allowed here, such as Ti on MgO. The angle was not scored, and the height and the barrier are unchecked. Three pairs that were found later, on Y₂O₃ and BaTiO₃, were missed by 0.4 to 0.6 J/m², and leave those figures nearly as they are. Only 16 of the listed crystals were compared, so the rest are unchecked, as are films of Sb, Bi and compounds.", "properties": {"work of adhesion": {"bar": "missed, with an error in a change of 0.73 J/m² where at most 0.45 was allowed, and 73% of signs right where 80% were needed", "least_change_taken_as_resolved": "0.8 J/m²"}}, "failed": {"a work of adhesion's change between two substrates": "an error in a change of 0.68 J/m², against a bar of 0.45 and 0.60 for predicting no change"}}, "warnings": ["There is no Hubbard U, and no spin unless the metal is a magnet, so electrons that pass to the oxide's cations are poorly described."], "work_of_adhesion_J_per_m2": 0.3, "work_to_part_J_per_m2": 0.3, "work_to_part_before_sides_relax_J_per_m2": 0.33, "work_to_part_by_PET_MAD_J_per_m2": 0.16, "given_back_as_sides_relax_J_per_m2": {"film": 0.03, "ceramic": 0.01}, "contact_angle_degrees": 111, "metal_surface_energy_J_per_m2": 0.47, "ceramic_surface_energy_mean_of_both_faces_J_per_m2": 0.69, "first_layer_above_highest_ceramic_atom_angstrom": 2.94, "first_layer_to_nearest_ceramic_atom": {"Pb–Ba": {"least_angstrom": 3.62, "mean_angstrom": 4.05, "film_atoms": 6, "film_atoms_near_the_least": 2, "near_means_within_angstrom": 0.35}, "Pb–O": {"least_angstrom": 2.78, "mean_angstrom": 3.64, "film_atoms": 6, "film_atoms_near_the_least": 1, "near_means_within_angstrom": 0.35}, "Pb–W": {"least_angstrom": 4.1, "mean_angstrom": 4.79, "film_atoms": 6, "film_atoms_near_the_least": 2, "near_means_within_angstrom": 0.35}}, "in_the_top_angstrom_of_a_cell_of_the_bare_face": "3 O and 1 Ba", "area_angstrom2": 77.3, "film_principal_strains": [0.0692, -0.0181], "angle_as_laid_between_film_shortest_in_plane_bond_and_face_shortest_repeat_degrees": 19.3, "k_mesh": [4, 3, 1], "electron_barrier_with_HSE06_edges_eV": 3.0, "ceramic_HSE06_gap_on_its_mesh_eV": 6.33, "barrier_range_over_the_middle_atoms_eV": 0.31, "barrier_definition": "The bulk's HSE06 conduction edge, lined up on the electrostatic potential at the slab's middle atoms, less the slab's r²SCAN+rVV10 Fermi level. The range is the span of those atoms' line-ups. That span is between single sites of a thin, relaxed slab, and isn't the mean's error. In 173 test designs the innermost atoms alone moved the mean by at most about 0.25 eV.", "bulk_HSE06_and_r2SCAN_edges_seconds_on_16_CPUs": 168, "crystals": ["BaWO₄ is indexed in I41/a, with a = 5.615 Å, c = 12.570 Å, as DFT relaxed it. It started from the Materials Project's entry mp-19048, which PET-MAD relaxed first."], "structure_relaxed_by_PET_MAD": {"cell_angstrom": [[-5.314, 5.199, 0.0], [-9.554, -5.199, 0.0], [0.0, 0.0, 30.271]], "elements": ["Ba", "Ba", "O", "O", "O", "O", "O", "O", "W", "W", "O", "O", "O", "O", "W", "W", "O", "O", "O", "O", "O", "O", "Ba", "Ba", "Ba", "Ba", "O", "O", "O", "O", "O", "O", "W", "W", "O", "O", "O", "O", "W", "W", "O", "O", "O", "O", "O", "O", "Ba", "Ba", "Pb", "Pb", "Pb", "Pb", "Pb", "Pb", "Pb", "Pb", "Pb", "Pb", "Pb", "Pb", "Pb", "Pb", "Pb", "Pb", "Pb", "Pb", "Pb", "Pb", "Pb", "Pb", "Pb", "Pb"], "positions_angstrom": [[-14.29, -0.306, 5.621], [-6.856, -0.306, 5.621], [-9.397, -1.08, 5.5], [-7.277, 4.12, 5.5], [-12.181, -1.762, 5.849], [-4.746, -1.762, 5.849], [-4.798, 1.242, 6.377], [-12.232, 1.242, 6.377], [-10.581, -1.795, 6.611], [-8.46, 3.404, 6.611], [-10.093, -3.506, 6.879], [-7.972, 1.693, 6.879], [-5.365, 3.645, 7.792], [-7.485, -1.554, 7.792], [-4.781, 1.962, 7.989], [-6.901, -3.237, 7.989], [-10.613, -0.937, 8.184], [-3.179, -0.937, 8.184], [-3.159, 2.045, 8.727], [-10.593, 2.045, 8.727], [-5.85, 0.991, 9.04], [-7.97, -4.208, 9.04], [-1.073, 0.438, 9.259], [-8.507, 0.438, 9.259], [-12.154, -1.105, 10.48], [-4.71, -1.082, 10.476], [-5.272, 3.62, 10.813], [-7.381, -1.576, 10.819], [-10.05, -2.727, 11.062], [-7.956, 2.486, 11.044], [-2.616, 0.261, 11.688], [-10.076, 0.216, 11.731], [-8.436, -2.617, 11.815], [-6.343, 2.59, 11.805], [-5.725, 0.92, 11.985], [-7.793, -4.28, 12.011], [-3.155, 2.848, 12.921], [-5.265, -2.379, 12.912], [-2.699, 1.142, 13.243], [-10.131, 1.126, 13.261], [-8.469, -1.944, 13.448], [-6.371, 3.261, 13.436], [-10.693, -4.083, 14.095], [-8.549, 1.122, 14.033], [-3.89, 0.435, 14.35], [-11.297, 0.467, 14.477], [-13.895, -0.357, 14.153], [-6.414, -0.357, 14.155], [-13.384, -2.028, 17.501], [-16.344, 0.825, 17.232], [-18.427, -2.003, 17.328], [-20.617, -4.653, 17.024], [-15.905, -4.336, 17.605], [-23.542, -1.818, 17.32], [-10.991, -1.932, 19.695], [-13.71, 0.746, 19.458], [-15.992, -1.768, 19.671], [-18.342, -4.477, 19.718], [-18.671, 0.6, 19.69], [-20.978, -1.94, 19.54], [-13.535, -1.894, 22.294], [-16.192, 0.706, 22.294], [-18.491, -1.894, 22.294], [-20.79, -4.493, 22.294], [-15.834, -4.493, 22.294], [-23.447, -1.894, 22.294], [-11.057, -1.894, 24.771], [-13.714, 0.706, 24.771], [-16.013, -1.894, 24.771], [-18.312, -4.493, 24.771], [-18.67, 0.706, 24.771], [-20.969, -1.894, 24.771]]}, "structure_relaxed_by_DFT": {"cell_angstrom": [[-5.314, 5.199, 0.0], [-9.554, -5.199, 0.0], [0.0, 0.0, 30.271]], "elements": ["Ba", "Ba", "O", "O", "O", "O", "O", "O", "W", "W", "O", "O", "O", "O", "W", "W", "O", "O", "O", "O", "O", "O", "Ba", "Ba", "Ba", "Ba", "O", "O", "O", "O", "O", "O", "W", "W", "O", "O", "O", "O", "W", "W", "O", "O", "O", "O", "O", "O", "Ba", "Ba", "Pb", "Pb", "Pb", "Pb", "Pb", "Pb", "Pb", "Pb", "Pb", "Pb", "Pb", "Pb", "Pb", "Pb", "Pb", "Pb", "Pb", "Pb", "Pb", "Pb", "Pb", "Pb", "Pb", "Pb"], "positions_angstrom": [[-14.29, -0.306, 5.621], [-6.856, -0.306, 5.621], [-9.397, -1.08, 5.5], [-7.277, 4.12, 5.5], [-12.181, -1.762, 5.849], [-4.746, -1.762, 5.849], [-4.798, 1.242, 6.377], [-12.232, 1.242, 6.377], [-10.581, -1.795, 6.611], [-8.46, 3.404, 6.611], [-10.093, -3.506, 6.879], [-7.972, 1.693, 6.879], [-5.365, 3.645, 7.792], [-7.485, -1.554, 7.792], [-4.781, 1.962, 7.989], [-6.901, -3.237, 7.989], [-10.613, -0.937, 8.184], [-3.179, -0.937, 8.184], [-3.159, 2.045, 8.727], [-10.593, 2.045, 8.727], [-5.85, 0.991, 9.04], [-7.97, -4.208, 9.04], [-1.073, 0.438, 9.259], [-8.507, 0.438, 9.259], [-12.151, -1.111, 10.471], [-4.703, -1.085, 10.464], [-5.264, 3.611, 10.779], [-7.375, -1.583, 10.793], [-10.058, -2.729, 11.036], [-7.948, 2.482, 11.032], [-2.605, 0.255, 11.618], [-10.048, 0.211, 11.623], [-8.44, -2.619, 11.786], [-6.332, 2.594, 11.789], [-5.693, 0.931, 11.97], [-7.792, -4.28, 11.966], [-3.166, 2.826, 12.885], [-5.242, -2.389, 12.842], [-2.682, 1.122, 13.185], [-10.092, 1.112, 13.167], [-8.476, -1.95, 13.418], [-6.364, 3.291, 13.409], [-10.658, -4.086, 13.999], [-8.502, 1.101, 13.932], [-3.851, 0.382, 14.292], [-11.268, 0.436, 14.337], [-13.854, -0.356, 14.114], [-6.391, -0.4, 14.093], [-13.398, -2.027, 17.428], [-16.271, 0.856, 17.172], [-18.41, -1.981, 17.21], [-20.638, -4.6, 17.111], [-15.871, -4.341, 17.49], [-23.501, -1.832, 17.265], [-10.992, -1.906, 19.585], [-13.674, 0.73, 19.391], [-16.001, -1.765, 19.529], [-18.306, -4.469, 19.576], [-18.631, 0.606, 19.54], [-20.948, -1.931, 19.434], [-13.515, -1.901, 22.103], [-16.172, 0.698, 22.103], [-18.472, -1.901, 22.103], [-20.771, -4.501, 22.103], [-15.815, -4.501, 22.103], [-23.428, -1.901, 22.103], [-11.037, -1.901, 24.58], [-13.694, 0.698, 24.58], [-15.994, -1.901, 24.58], [-18.293, -4.501, 24.58], [-18.65, 0.698, 24.58], [-20.95, -1.901, 24.58]]}, "run_times": ["search of a film's placings with PET-MAD (72 atoms): 76 s on 16 vCPUs (AMD EPYC).", "r²SCAN+rVV10 relaxation of a slab, 5 runs (24 to 72 atoms): 66 to 268 s each on 16 vCPUs (AMD EPYC, Intel Xeon).", "r²SCAN+rVV10 levels of a slab (72 atoms): 68 s on 16 vCPUs (AMD EPYC)."]}